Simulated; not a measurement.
{"formula": "TiNi4Ge", "space_group": "C2/m", "property": "Bader charges", "method": {"name": "r²SCAN, with Bader's analysis of the density", "program": "our DFT code", "known_error": "In our tests on over 100 crystals, our DFT code's and VASP's mean charges of an element differed by 0.01 e in the median, and by about 0.3 e at most, in perchlorates, where our DFT code's match a calculation with all the electrons."}, "notes": ["Sites are numbered by element in the order of the structure's list, and are given only where an element's atoms differ by 0.05 e or more.", "A Bader charge is not an oxidation state: in a salt it's usually smaller, and in an alloy it also counts how the atoms share the space.", "Our own script averages the atoms' charges, and gives any maximum of the density on a bond between two like atoms of a non-metal or metalloid to those atoms.", "Electrons between the atoms, as in an electride, count as an atom's unless the density has a maximum there."], "structure": {"cell": {"a": 4.279, "b": 7.856, "c": 4.278, "beta": 103.67}, "sites": [["Ti", "2a", 0, 0, 0], ["Ni", "4g", 0, 0.3353, 0], ["Ni", "4h", 0, 0.1669, 0.5], ["Ge", "2d", 0, 0.5, 0.5]], "relaxed_in": "r²SCAN", "starting_structure": "a calculated one from the Alexandria database"}, "values": {"mean_charges_e": {"Ti": 1.39, "Ni": -0.32, "Ge": -0.11}, "charges_of_unlike_sites_e": {"Ni1": -0.39, "Ni2": -0.25}, "mean_basin_volumes_Å3": {"Ti": 8.9, "Ni": 11.8, "Ge": 13.7}}, "ground_state": {"method": "r²SCAN", "program": "our DFT code", "energy_above_hull_meV_per_atom": 95, "magnetic_order": "none"}, "run_times": {"this_property": ["Our DFT code, r²SCAN single point with Bader charges (6 atoms, 1,344 k-points): 91 s on 4 vCPUs (Intel Xeon)."]}}